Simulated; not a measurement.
{"formula": "La3O4Te", "space_group": "P4/mmm", "property": "magnetic ground state among collinear orders", "method": {"name": "r²SCAN", "program": "dft", "known_error": "On oxides and halides that come out as metals without a U in our tests, it told rightly whether a magnet has a net moment or is an antiferromagnet in 25 of 44, and gave moments to 32 of 38 that have no magnetic order. Its competing phases and elements may have used any of our builds. Put on one zero, their energies agreed within 0.13 meV per atom in nine of ten, but about one magnetic run in fifty ended in another state."}, "notes": ["The values leave out spin–orbit coupling."], "values": {"magnetic_order": "none", "kind_of_order_is_decided_in_this_method": true, "net_moment_μB_per_formula_unit": 0.0}, "structure": {"cell": {"a": 4.09, "c": 10.124}, "sites": [["La", "1a", 0, 0, 0], ["La", "2h", 0.5, 0.5, 0.2504], ["O", "4i", 0, 0.5, 0.1469], ["Te", "1b", 0, 0, 0.5]], "relaxed_in": "r²SCAN", "starting_structure": "a calculated one from the Alexandria database"}, "ground_state": {"method": "r²SCAN", "program": "dft", "energy_above_hull_meV_per_atom": 102}, "notes_on_the_results": {"notes": ["Weak moments appear on a coarse mesh of k-points, but not on the finest."]}}